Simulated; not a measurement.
{"material": "amorphous SiO₂/largely crystalline HfO₂ with an oxide layer of 50% La and 50% Lu, at 3.6×10¹⁴ cations/cm²", "family": "thinner and thicker dipole layers between amorphous silica and largely crystalline hafnia", "design": {"dopant": "Lu", "codopant": "La", "share": 50, "cations": 4}, "added_cations_1e14_per_cm2": {"La": 1.81, "Lu": 1.81}, "method": "Learned potentials made this structure. NEP89 quenched the two films, and PET-MAD relaxed them, and then, with every mass set to 25 u, melted the middle of the stack at 5000 K, held it at 3200 K for 4.5 ps, cooled it to 1400 K in 9 ps and then to 100 K, and relaxed it. r²SCAN at 500 eV (PAW, Γ point, dipole correction) then relaxed it for up to 12 steps, towards 0.12 eV/Å. Atoms tagged 0 stayed where the potentials put them, and those tagged 2 moved as one body. The undoped stacks' and crystalline oxides' values were calculated beforehand in the DFT code, with the same PAW files. A threshold shift is the vacuum step of a blank, which is the same stack with a layer of HfO₂, less this stack's. The blank's layer has as many cations as this one. What HSE06 adds to the blank is taken from a blank with eight. No cell was tested for whether bonds still join the silica to the hafnia.", "check_against_measurements": "At this dose the method failed its check. With La, Al and Y, mean shifts from the blank were 0.165 V off, where predicting no shift gives 0.166, though the three came out in the measured order. From the stack with no layer, which wasn't the check's zero, they were 0.05 V off. The measured values were interpolated or scaled from other doses, and the other elements and quantities are unchecked at this one. Measured with La alone, in other stacks: −55 mV for each 10¹⁴/cm² (Suarez-Segovia et al., IEEE Electron Device Letters), and −0.35 V from a cap of unknown dose (Sato et al., VLSI Symposium 2008). No measured shift was compared for Lu.", "limits": "There is no silicon channel, gate metal or fixed charge, and the layer was put at the interface by hand. The potentials have no explicit long-range electrostatics. PET-MAD's energies favour large dipoles more than r²SCAN's do, so it probably exaggerates differences between layers. The slab's free faces can set its gap. The melt's height is fixed by an assumed volume for each oxide, which the added thickness mostly repeats.", "note": "This is one small glass. Its step scatters from glass to glass by 0.6 to 1.2 V, depending on the layer, so only the mean of many is a prediction. A state's shares are as the DFT code divides it among the atoms, and another division would give other shares.", "zero_of_the_shifts": "The blank only adds HfO₂ to HfO₂, which should shift nothing, yet its vacuum step lies 0.21 ± 0.05 V from that of the stack with no layer, for an unknown cause. So the zero of these shifts is unsure by about that much, and those from the blank were mostly more negative than the measured ones.", "threshold_shift_of_all_cells_V": {"mean": -0.319, "standard_error": 0.07, "cells": 128, "mean_from_the_stack_with_no_layer": -0.106}, "r2SCAN": {"vacuum_step_hafnia_less_silica_eV": -0.844, "slab_gap_eV": 4.085, "highest_filled_state_shares": {"O": 0.92, "Si": 0.01, "Hf": 0.01, "Lu": 0.02, "La": 0.04}, "lowest_empty_state_shares": {"O": 0.54, "Si": 0.43, "Hf": 0.0, "Lu": 0.01, "La": 0.03}, "threshold_shift_V": -1.631, "largest_force_left_eV_per_angstrom": 0.051, "dopants": {"La": {"effective_coordination_number": 4.32, "oxygen_bond_angstrom": 2.348, "share_of_its_oxygens_on_Si": 0.89, "share_of_its_oxygens_on_Hf": 0.11}, "Lu": {"effective_coordination_number": 5.14, "oxygen_bond_angstrom": 2.201, "share_of_its_oxygens_on_Si": 0.6, "share_of_its_oxygens_on_Hf": 0.7}}, "Si_O_Si_bridges": 41, "oxygens_on_one_Si": 13, "O_O_bonds": 0}, "structure_from_the_learned_potentials": {"cell_angstrom": [10.5, 10.5, 28.0], "elements": "O O O O O O Si Si Si O O O Si O Si Si Si Si O O O O O Si O O O Si O O Si O O O Si O O O Si O O Si O O O O O Si Si O Si O O O O O Si O O Si O Si O Si Si Si O O Si O O O O Hf Hf O Hf Hf O O Hf O O O Hf O O O O O O O Hf O Hf O O O O O Hf Hf O O O Hf Hf Hf O Hf O Hf O O O Hf O Hf O O O O O Hf O O O O O Hf O O Hf O Hf O O O Hf O O Hf Hf O Lu O O O Lu O La O La O", "tags": "1100110000001101000110000111010110110110110000010000101110000101010101111222211212222121212221212122212221121111211212122121111222121111111122121111111111", "positions_angstrom": [[0.49, 5.758, 12.702], [1.771, 5.74, 15.022], [2.245, 6.961, 6.08], [9.739, 0.756, 5.293], [10.397, 1.337, 10.783], [8.8, 9.857, 11.178], [4.377, 3.445, 6.861], [8.325, 4.834, 6.642], [2.793, 5.748, 7.008], [3.972, 4.904, 6.229], [1.731, 2.239, 8.932], [9.006, 8.667, 5.621], [3.865, 1.46, 11.524], [4.332, 0.527, 12.808], [6.05, 4.673, 8.87], [7.346, 9.702, 11.833], [5.438, 9.182, 6.698], [8.047, 7.608, 6.418], [8.058, 1.578, 7.064], [2.288, 1.827, 11.491], [3.33, 6.318, 11.091], [2.16, 9.079, 7.831], [0.265, 2.458, 6.87], [9.608, 6.411, 8.653], [4.755, 3.789, 8.422], [6.996, 3.923, 9.867], [0.361, 9.966, 12.726], [10.354, 10.251, 11.219], [3.973, 8.956, 6.022], [8.873, 4.354, 12.317], [6.451, 1.424, 6.942], [4.632, 2.876, 11.592], [9.487, 5.606, 15.032], [10.213, 9.863, 7.5], [10.117, 4.995, 11.528], [0.645, 3.862, 10.853], [1.187, 9.284, 5.423], [5.568, 6.1, 9.522], [0.381, 6.22, 14.308], [9.506, 5.06, 7.754], [9.657, 5.957, 10.235], [0.229, 9.48, 14.322], [5.422, 9.258, 8.341], [1.712, 4.614, 7.48], [3.032, 2.526, 6.748], [6.487, 8.022, 6.291], [5.645, 2.652, 6.23], [4.017, 6.328, 9.728], [9.346, 2.083, 6.204], [3.34, 6.514, 8.321], [2.411, 8.58, 6.295], [6.914, 4.845, 7.488], [7.174, 8.484, 12.832], [8.411, 7.38, 8.027], [0.606, 9.454, 9.997], [6.976, 0.557, 12.749], [1.134, 2.353, 10.483], [0.404, 7.352, 8.424], [8.251, 6.157, 5.705], [1.647, 2.975, 7.502], [6.047, 0.08, 6.138], [4.669, 2.897, 15.269], [5.942, 1.275, 8.475], [5.653, 0.635, 13.757], [10.173, 9.781, 5.879], [5.46, 0.006, 9.394], [8.738, 3.546, 5.72], [4.153, 0.556, 10.175], [0.667, 8.96, 8.444], [5.802, 10.142, 15.02], [2.301, 1.649, 18.37], [5.819, 2.158, 14.3], [3.86, 6.797, 16.888], [2.104, 4.488, 21.174], [9.102, 4.482, 21.18], [0.353, 0.347, 20.883], [0.358, 7.072, 22.276], [7.34, 8.168, 18.667], [7.345, 9.372, 17.04], [7.356, 5.597, 20.896], [9.113, 0.249, 17.34], [7.356, 0.348, 20.889], [5.607, 5.928, 22.707], [0.337, 3.069, 20.692], [3.854, 1.819, 22.275], [8.892, 6.918, 18.498], [2.103, 0.679, 22.692], [4.482, 1.895, 16.547], [5.601, 3.116, 22.66], [0.389, 6.694, 17.076], [2.113, 8.372, 22.639], [3.872, 8.321, 20.687], [0.349, 1.82, 22.274], [9.266, 9.877, 15.026], [3.863, 7.074, 22.275], [0.467, 4.134, 17.081], [9.108, 8.369, 22.652], [6.776, 6.729, 15.76], [2.109, 5.932, 22.698], [2.096, 3.118, 22.642], [5.608, 9.734, 21.171], [0.372, 8.0, 18.621], [9.104, 0.674, 22.7], [3.857, 0.348, 20.881], [5.613, 8.37, 22.65], [7.407, 2.882, 18.504], [5.676, 0.278, 17.276], [5.607, 4.483, 21.183], [5.716, 6.997, 18.583], [3.891, 2.881, 18.57], [2.098, 4.155, 19.07], [5.476, 5.518, 17.157], [5.599, 0.674, 22.698], [2.062, 9.425, 18.97], [2.179, 6.927, 18.757], [7.352, 1.82, 22.282], [3.748, 4.292, 17.154], [9.104, 9.733, 21.173], [3.841, 9.725, 17.127], [9.111, 5.926, 22.704], [3.862, 3.069, 20.694], [1.51, 10.086, 15.107], [3.86, 5.596, 20.89], [1.87, 0.026, 17.047], [9.116, 1.707, 18.813], [5.676, 4.267, 18.904], [7.541, 4.389, 16.935], [9.095, 3.117, 22.658], [7.35, 3.067, 20.697], [2.106, 9.738, 21.167], [9.035, 9.495, 19.061], [0.354, 5.594, 20.89], [3.845, 8.167, 18.489], [5.621, 1.697, 18.781], [0.465, 2.76, 18.545], [9.15, 4.215, 18.998], [0.227, 9.362, 17.222], [0.266, 1.375, 16.967], [2.127, 5.579, 17.149], [5.622, 9.517, 19.007], [0.352, 8.319, 20.69], [7.36, 7.074, 22.282], [9.36, 5.346, 17.241], [7.362, 8.318, 20.692], [7.407, 8.663, 14.93], [7.416, 1.441, 16.972], [6.067, 4.899, 12.913], [6.395, 9.882, 10.538], [7.361, 5.084, 14.566], [0.199, 7.839, 14.273], [7.028, 3.06, 11.842], [5.454, 4.342, 15.408], [3.795, 4.807, 13.034], [3.358, 3.122, 14.404]]}, "structure_after_r2SCAN": {"cell_angstrom": [10.5, 10.5, 28.0], "elements": "O O O O O O Si Si Si O O O Si O Si Si Si Si O O O O O Si O O O Si O O Si O O O Si O O O Si O O Si O O O O O Si Si O Si O O O O O Si O O Si O Si O Si Si Si O O Si O O O O Hf Hf O Hf Hf O O Hf O O O Hf O O O O O O O Hf O Hf O O O O O Hf Hf O O O Hf Hf Hf O Hf O Hf O O O Hf O Hf O O O O O Hf O O O O O Hf O O Hf O Hf O O O Hf O O Hf Hf O Lu O O O Lu O La O La O", "tags": "1100110000001101000110000111010110110110110000010000101110000101010101111222211212222121212221212122212221121111211212122121111222121111111122121111111111", "positions_angstrom": [[0.649, 5.908, 12.507], [2.086, 5.915, 14.72], [2.245, 6.961, 6.08], [9.739, 0.756, 5.293], [10.39, 1.42, 10.687], [8.862, 9.879, 10.962], [4.377, 3.445, 6.861], [8.325, 4.834, 6.642], [2.793, 5.748, 7.008], [3.972, 4.904, 6.229], [1.731, 2.239, 8.932], [9.006, 8.667, 5.621], [3.9, 1.551, 11.451], [4.424, 0.615, 12.72], [6.05, 4.673, 8.87], [7.44, 9.704, 11.668], [5.438, 9.182, 6.698], [8.047, 7.608, 6.418], [8.058, 1.578, 7.064], [2.314, 1.907, 11.476], [3.437, 6.655, 11.074], [2.16, 9.079, 7.831], [0.265, 2.458, 6.87], [9.608, 6.411, 8.653], [4.755, 3.789, 8.422], [7.072, 3.928, 9.793], [0.467, 10.124, 12.558], [10.393, 10.338, 11.088], [3.973, 8.956, 6.022], [8.966, 4.48, 12.374], [6.451, 1.424, 6.942], [4.707, 2.936, 11.433], [9.778, 5.828, 14.807], [10.213, 9.863, 7.5], [10.181, 5.072, 11.489], [0.647, 3.918, 10.792], [1.187, 9.284, 5.423], [5.598, 6.112, 9.5], [0.666, 6.413, 14.091], [9.506, 5.06, 7.754], [9.624, 5.994, 10.228], [0.508, 9.66, 14.134], [5.422, 9.258, 8.341], [1.712, 4.614, 7.48], [3.032, 2.526, 6.748], [6.487, 8.022, 6.291], [5.645, 2.652, 6.23], [4.085, 6.521, 9.699], [9.346, 2.083, 6.204], [3.34, 6.514, 8.321], [2.411, 8.58, 6.295], [6.914, 4.845, 7.488], [7.359, 8.473, 12.66], [8.411, 7.38, 8.027], [0.701, 9.506, 9.955], [7.106, 0.576, 12.564], [1.155, 2.411, 10.465], [0.404, 7.352, 8.424], [8.251, 6.157, 5.705], [1.647, 2.975, 7.502], [6.047, 0.08, 6.138], [4.928, 3.066, 15.036], [5.942, 1.275, 8.475], [5.797, 0.712, 13.575], [10.173, 9.781, 5.879], [5.43, 0.016, 9.376], [8.738, 3.546, 5.72], [4.123, 0.571, 10.137], [0.667, 8.96, 8.444], [6.034, 10.233, 14.822], [2.618, 1.836, 18.095], [6.018, 2.248, 14.053], [4.182, 6.946, 16.592], [2.449, 4.679, 20.845], [9.446, 4.673, 20.851], [0.698, 0.537, 20.553], [0.703, 7.262, 21.946], [7.672, 8.333, 18.364], [7.668, 9.555, 16.762], [7.7, 5.788, 20.566], [9.446, 0.422, 17.017], [7.7, 0.539, 20.56], [5.952, 6.119, 22.377], [0.682, 3.259, 20.362], [4.199, 2.009, 21.946], [9.22, 7.103, 18.17], [2.448, 0.869, 22.363], [4.754, 2.032, 16.289], [5.946, 3.307, 22.33], [0.736, 6.852, 16.792], [2.458, 8.562, 22.309], [4.216, 8.511, 20.358], [0.694, 2.011, 21.945], [9.554, 10.067, 14.84], [4.207, 7.264, 21.945], [0.788, 4.302, 16.758], [9.453, 8.56, 22.323], [7.092, 6.888, 15.504], [2.453, 6.122, 22.369], [2.441, 3.309, 22.312], [5.953, 9.924, 20.841], [0.7, 8.186, 18.306], [9.449, 0.864, 22.371], [4.202, 0.539, 20.551], [5.957, 8.561, 22.321], [7.741, 3.054, 18.178], [5.999, 0.442, 17.002], [5.952, 4.673, 20.854], [6.048, 7.173, 18.271], [4.224, 3.048, 18.262], [2.434, 4.363, 18.73], [5.806, 5.682, 16.866], [5.944, 0.864, 22.369], [2.393, 9.609, 18.654], [2.516, 7.114, 18.471], [7.697, 2.01, 21.953], [4.081, 4.439, 16.823], [9.448, 9.923, 20.844], [4.166, 9.886, 16.837], [9.456, 6.117, 22.375], [4.207, 3.26, 20.364], [1.826, 10.295, 14.812], [4.204, 5.786, 20.561], [2.218, 0.22, 16.759], [9.445, 1.894, 18.483], [6.005, 4.446, 18.585], [7.883, 4.541, 16.629], [9.44, 3.307, 22.329], [7.695, 3.257, 20.368], [2.451, 9.928, 20.838], [9.381, 9.67, 18.733], [0.699, 5.785, 20.56], [4.178, 8.332, 18.178], [5.958, 1.881, 18.484], [0.784, 2.938, 18.221], [9.494, 4.394, 18.688], [0.582, 9.536, 16.904], [0.603, 1.55, 16.66], [2.454, 5.73, 16.911], [5.958, 9.692, 18.7], [0.697, 8.51, 20.36], [7.705, 7.264, 21.952], [9.682, 5.521, 16.946], [7.706, 8.508, 20.363], [7.701, 8.803, 14.718], [7.732, 1.61, 16.656], [6.209, 5.04, 12.69], [6.373, 9.848, 10.484], [7.665, 5.254, 14.236], [0.502, 8.026, 14.072], [7.099, 3.113, 11.761], [5.81, 4.45, 15.148], [3.94, 5.081, 12.932], [3.594, 3.31, 14.217]]}, "run_times": ["melt and quench of 2 cells with the learned potential PET-MAD, 64 runs (154 atoms): 2,233 to 4,545 s each on 4 vCPUs (AMD EPYC, Intel Xeon).", "r²SCAN relaxation, 128 runs (154 atoms): 103 to 852 s each on 16 vCPUs (AMD EPYC, Intel Xeon).", "HSE06 single point, 4 runs (154 atoms): 422 to 694 s each on 16 vCPUs (AMD EPYC)."]}